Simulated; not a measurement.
{"formula": "BaSr2GaO4F", "space_group": "I4/mcm", "property": "lattice thermal conductivity", "of": {"temperature_K": 300}, "method": {"name": "the phonons' Boltzmann equation with three-phonon, four-phonon and isotope scattering, and wave-like tunnelling between branches, on forces from r²SCAN", "program": "The DFT code, phono3py 4.13 and FourPhonon 1.3, with our own scripts for the force constants", "known_error": "In our test of r²SCAN near 300 K on 44 crystals that are bonded in three dimensions, it lay typically 13% above single crystals' measured values and 50% above polycrystals', and one in ten was off by a factor of 2."}, "notes": ["Ba and Sr are ordered here on sites with like surroundings, over which a real sample may mix them at random. The conductivity is the ordered model's. Scattering by disorder is left out, so the disordered alloy's may be several times lower, above all where it mixes unlike masses.", "The conductivity is a mean over directions, for the perfect lattice as it is at 0 K, whether or not that survives to this temperature.", "The force constants were fitted to the forces in 66 randomly displaced supercells, with Born charges found by perturbation theory with r²SCAN.", "The strongest bonds set the cubic forces' share, which says little of a loosely held atom.", "The carriers' medians are weighted by the heat that each mode carries, and that of the free path needn't be the product of the other two. These medians follow whichever modes still carry the heat, so more scattering can raise them.", "Branches are counted from the lowest at each wavevector.", "The phonons' mesh has 490 wavevectors, and a listed mode's share of the heat is that of all its equivalent wavevectors together. The modes nearest Γ also stand for the longer waves that the mesh misses, so their shares, and those of the lowest frequencies, depend on the mesh.", "Tunnelling between branches is in the conductivity, and is left out of the shares of the heat and of the medians.", "The grains' walls are taken to scatter every phonon. The values by axis within one grain have the bulk crystal's tunnelling.", "Wavevectors q are in the reciprocal axes of the conventional cell.", "The remaining notes are on the crystal's structure and ground state.", "The gap in r²SCAN is typically 20 to 30% too narrow, by our tests."], "values": {"conductivity_W_per_m_K": 2.8, "conductivity_by_axis_W_per_m_K": {"a": 2.7, "b": 2.7, "c": 3.0}, "isotopically_pure_conductivity_W_per_m_K": 2.8, "conductivity_in_100_nm_grains_W_per_m_K": 2.2, "conductivity_by_axis_within_one_100_nm_grain_W_per_m_K": {"a": 2.2, "b": 2.2, "c": 2.3}, "frequency_below_which_heat_is_carried_in_100_nm_grains_cm-1": {"50%": 73, "90%": 253}, "percent_of_heat_by_the_lowest_three_branches_in_100_nm_grains": 54, "lattice_thermal_diffusivity_mm2_per_s": 1.2, "isochoric_heat_capacity_MJ_per_m3_K": 2.34, "heat_carriers": {"median_free_path_nm": 15, "median_speed_km_per_s": 2.6, "median_lifetime_ps": 5.4, "percent_of_heat_capacity_that_carries_half_the_heat": 0.9}, "frequency_below_which_heat_is_carried_cm-1": {"50%": 59, "90%": 216}, "percent_of_heat_by_frequency_cm-1": {"0 to 50": 43, "50 to 100": 24, "100 to 150": 15, "150 to 200": 6, "200 to 250": 3, "250 to 300": 2, "300 to 350": 2, "over 350": 3}, "percent_of_heat_by_branch": {"1": 23, "2": 20, "3": 20, "4": 1, "5": 1, "6": 1, "7 to 54": 33}, "modes_that_carry_the_most_heat": [{"branch": 3, "at": "q = (1/7, 0, 0)", "equivalent_wavevectors": 4, "frequency_cm-1": 36, "speed_km_per_s": 5.1, "lifetime_ps": 18, "percent_of_heat": 4.8}, {"branch": 3, "at": "q = (0, 0, 1/5)", "equivalent_wavevectors": 2, "frequency_cm-1": 34, "speed_km_per_s": 5.7, "lifetime_ps": 35, "percent_of_heat": 4.5}, {"branch": 1, "at": "q = (1/7, 0, 1/5)", "equivalent_wavevectors": 8, "frequency_cm-1": 28, "speed_km_per_s": 3.0, "lifetime_ps": 27, "percent_of_heat": 4.0}, {"branch": 3, "at": "q = (1/7, 0, 1/5)", "equivalent_wavevectors": 8, "frequency_cm-1": 50, "speed_km_per_s": 5.2, "lifetime_ps": 8.5, "percent_of_heat": 3.6}, {"branch": 1, "at": "q = (1/7, 0, 0)", "equivalent_wavevectors": 4, "frequency_cm-1": 21, "speed_km_per_s": 3.0, "lifetime_ps": 38, "percent_of_heat": 3.4}, {"branch": 2, "at": "q = (1/7, 0, 1/5)", "equivalent_wavevectors": 8, "frequency_cm-1": 29, "speed_km_per_s": 3.0, "lifetime_ps": 21, "percent_of_heat": 3.1}, {"branch": 2, "at": "q = (1/7, 0, 0)", "equivalent_wavevectors": 4, "frequency_cm-1": 23, "speed_km_per_s": 3.2, "lifetime_ps": 22, "percent_of_heat": 2.4}, {"branch": 2, "at": "q = (1/7, 1/7, 1/5)", "equivalent_wavevectors": 8, "frequency_cm-1": 36, "speed_km_per_s": 2.9, "lifetime_ps": 16, "percent_of_heat": 1.9}], "heat_capacity_weighted_anharmonic_linewidth_percent_of_frequency": 2.5, "cubic_forces_at_classical_thermal_displacements_percent_of_harmonic": 17, "four_phonon_percent_of_heat_carrying_phonons_scattering": 9, "tunnelling_percent_of_conductivity": 14}, "structure": {"cell": {"a": 6.904, "c": 11.427}, "sites": [["Ba", "4a", 0, 0, 0.25], ["Sr", "8h", 0.1676, 0.6676, 0], ["Ga", "4b", 0, 0.5, 0.25], ["O", "16l", 0.1432, 0.6432, 0.3577], ["F", "4c", 0, 0, 0]], "relaxed_in": "r²SCAN", "starting_structure": "a calculated one from the Materials Cloud three-dimensional crystals database, as copied in the data set Massive Atomic Diversity"}, "ground_state": {"method": "r²SCAN", "program": "dft", "energy_above_hull_meV_per_atom": 0, "magnetic_order": "none"}, "notes_on_the_results": {"notes": ["The conductivity would be 9% higher without four-phonon scattering, and unchanged in the relaxation-time approximation.", "Our own correction for the longest sound waves, which phono3py's mesh samples poorly, gives 12% of the conductivity.", "Tunnelling isn't calculated again for the mean values without four-phonon scattering, with one isotope of each element and in grains, but is held at 0.39 W/(m K).", "By the fitted force constants, the lowest optical mode at Γ is 78 cm⁻¹, moving the atoms mostly perpendicular to c, with 87% of its kinetic energy on Ba; and the lowest mode of the waves that double the cell, at q = (1/2, 0, 1/2), is 70 cm⁻¹, moving the atoms mostly perpendicular to c, with 65% of its kinetic energy on Ba and 19% on Sr.", "A separate calculation of its harmonic spectrum, by frozen waves, found no imaginary mode at its own wavevectors."]}, "run_times": {"this_property": ["Drawing of randomly displaced supercells: 2 s on 4 vCPUs (AMD EPYC).", "r²SCAN single point, 48 runs: from 7 s (90 atoms, 2 k-points) to 31 s (90 atoms, 9 k-points) on 16 vCPUs (AMD EPYC), summing to 11 min.", "r²SCAN single point, 22 runs: from 19 s to 30 s (both of those: 54 atoms, 4 k-points) on 4 vCPUs (AMD EPYC), summing to 8.3 min.", "r²SCAN DFPT permittivity and Born charges with their ground state (18 atoms, 32 k-points, further k-points of its own for the field's response): 11 s on 16 vCPUs (AMD EPYC).", "phono3py and FourPhonon, phonon Boltzmann transport with three-phonon scattering and randomly sampled four-phonon processes, after a fit of force constants to given forces (18 atoms, 490 three-phonon q-points): 3.2 min on 16 vCPUs (AMD EPYC).", "Together these used 4.3 vCPU-hours."]}}